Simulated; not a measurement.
{"formula": "EuMnOSe", "space_group": "Cmc2_1", "property": "orbital make-up of the electronic states", "method": {"name": "r²SCAN, with Löwdin's projections of the states", "program": "our DFT code", "known_error": "In our tests on 61 crystals, our DFT code and VASP agreed within 0.05 eV on a centre and 1 point on a share nine times in ten, but another choice of orbitals often changes a share by 10 to 60% of itself, and typically moves a centre by 0.1 eV, or by 0.3 for an early metal's d and 0.7 for a metal's p."}, "notes": ["Our DFT code projects the states on free atoms' orbitals, made orthogonal by Löwdin's method, and our own script averages over energy, so counts and shares are approximate.", "A shell's centre is the mean energy of the middle 80% of its filled states, over all its element's atoms, and its marks are the means around their 10% and 90% points. Its count includes its share of the bonds, so a formally empty shell has one too.", "What a shell has below the lowest energy that is counted, as in the 2s bands of N, O and F, is left out, so its count can be short.", "Energies are from the valence-band top, and states are counted down to −12 eV. A shell may have gaps between its marks, so its centre is a mean and needn't be a level. Weight in a distant band can pull a mark far out, and the centre too.", "The shares of the highest filled and the lowest empty state are means over any states that are degenerate with them. Those within 0.3 eV can differ, since a flatter band nearby can outweigh that state.", "The rest of the states lies in shells that aren't named, such as most elements' outer s, or in no orbital, as between the atoms. Most metals' empty p shells aren't projected on, so their neighbours' counts and shares take in part of that weight.", "The d shell of Eu is wide enough to take in part of the neighbours' states, so its weight in the filled states can be too high.", "These states are calculated without spin–orbit coupling, which would split Eu 4f and Se 4p.", "The remaining notes are on the crystal's structure and ground state.", "r²SCAN can make the volume of a compound of divalent Eu 5% too small.", "r²SCAN puts europium's filled 4f states too high, so the real gap may be much wider than r²SCAN's.", "r²SCAN can choose the wrong magnetic order, or give one to a crystal that really has none."], "caution": "The crystal's structure or ground state is in some doubt; see the notes after the results.", "structure": {"cell": {"a": 4.029, "b": 13.593, "c": 6.107}, "sites": [["Eu", "4a", 0, 0.159, 0], ["Mn", "4a", 0, 0.4462, 0.1086], ["O", "4a", 0, 0.4332, 0.4333], ["Se", "4a", 0, 0.1618, 0.4971]], "relaxed_in": "r²SCAN", "starting_structure": "a calculated one from the Open Quantum Materials Database"}, "values": {"filled_shells": {"Eu 5d": {"electrons_per_atom": 1.1, "centre_eV": -4.61, "lower_mark_eV": -6.4, "upper_mark_eV": -2.0}, "Eu 4f": {"electrons_per_atom": 6.9, "centre_eV": -0.15, "lower_mark_eV": -0.2, "upper_mark_eV": -0.1}, "Mn 3d": {"electrons_per_atom": 5.3, "centre_eV": -3.86, "lower_mark_eV": -6.1, "upper_mark_eV": -2.2}, "O 2p": {"electrons_per_atom": 5.0, "centre_eV": -5.52, "lower_mark_eV": -6.7, "upper_mark_eV": -3.0}, "Se 4p": {"electrons_per_atom": 4.8, "centre_eV": -4.27, "lower_mark_eV": -5.6, "upper_mark_eV": -2.6}}, "shares_within_0.3_eV_of_the_valence_band_top_percent": {"Eu 4f": 97, "Mn 3d": 1, "Eu 5d": 1, "the rest": 1}, "shares_within_0.3_eV_of_the_conduction_band_bottom_percent": {"Eu 5d": 41, "Mn 3d": 36, "Eu 4f": 5, "Se 4p": 3, "O 2p": 2, "the rest": 13}, "shares_of_the_highest_filled_state_percent": {"Eu 4f": 94, "Se 4p": 2, "Mn 3d": 1, "Eu 5d": 1, "O 2p": 1, "the rest": 1}, "shares_of_the_lowest_empty_state_percent": {"Mn 3d": 47, "Eu 5d": 32, "Eu 4f": 7, "O 2p": 1, "Se 4p": 1, "the rest": 12}}, "ground_state": {"method": "r²SCAN", "program": "our DFT code", "energy_above_hull_meV_per_atom": 16, "magnetic_order": "antiferromagnetic"}, "notes_on_the_results": {"notes": ["The remaining notes are on the crystal's structure and ground state.", "In its magnetic order, a distortion shifts atoms by up to 0.01 Å, which is averaged out in the structure that is given."]}, "run_times": {"this_property": ["Our DFT code, r²SCAN single point with density of states (16 atoms, 100 k-points, 504-point k-mesh for the density of states, spin-polarised): 1.8 min on 16 vCPUs (AMD EPYC)."]}}